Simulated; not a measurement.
{"formula": "CeRu2Si2", "space_group": "I4/mmm", "property": "surface energy and work function", "of": {"face": "(0 0 1)", "termination": "half a plane of Ce, with Si at 1.32 Å beneath it as cut"}, "method": {"name": "r²SCAN on a slab", "program": "dft", "known_error": "In our r²SCAN tests on four faces of Fe and Ni, work functions were 0.25 to 1.0 eV too low, and Fe's mean surface energy matched measurement; other magnets' are untested."}, "notes": ["The slab was started in the crystal's magnetic order, and no other was tried at the face.", "Its f electrons can settle in other orbitals than the crystal's, which isn't checked directly. In our tests that moved a metal's surface energy by about 0.1 J/m², and made an oxide's far too high.", "The surface stress is rough: in our test on one face of a metal, it went from 0.8 to 1.9 N/m with the mesh and the thickness.", "The moments are sizes, for each element's outermost atoms, however deep those lie. Each is within a sphere whose radius is about 0.4 of its atom's shortest bond, so a change in that bond at the face changes the value by that alone.", "The cut leaves half of one plane on each side, and a face that ends in a whole plane can have very different values.", "The cut breaks 22.7 Ce–Ru (3.21 Å), 22.7 Ce–Si (3.25 Å) and 5.7 Si–Si (2.64 Å) bonds per nm², for the two new faces together.", "The slab is bare and stoichiometric. A learned potential (PET-OMat) chose its cut and starting positions, from which r²SCAN relaxed it. A reconstruction may have been missed, and no other thickness was tried.", "The remaining notes are on the crystal's structure and ground state.", "r²SCAN leaves the 4f electron of trivalent Ce at the Fermi level, which can make an insulator a metal. A partly filled 4f shell has several states in r²SCAN, and a calculation can end in one that is up to 0.1 eV per atom above the lowest.", "r²SCAN can give a metal moments that are too large, or that the real one lacks, and can choose the wrong order."], "caution": "Some of these results are doubtful; see the notes after them.", "values": {"surface_energy_J_per_m2": 1.5, "work_function_eV": 2.1, "tensile_surface_stress_averaged_over_directions_N_per_m": 0.1, "outer_atoms_move_out_from_slab_middle_A": {"Ce": -0.33}, "moment_within_spheres_of_topmost_atoms_μB": {"Ce": 1.03}, "their_moment_within_spheres_in_the_crystal_μB": {"Ce": 0.83}}, "structure": {"cell": {"a": 4.201, "c": 9.72}, "sites": [["Ce", "2a", 0, 0, 0], ["Ru", "4d", 0, 0.5, 0.25], ["Si", "4e", 0, 0, 0.3644]], "relaxed_in": "r²SCAN", "starting_structure": "a measured one from the Crystallography Open Database", "slab": {"atoms": 30, "thickness_A": 14.6, "surface_cell": {"a": 5.94, "b": 5.94, "gamma": 90.0}}}, "ground_state": {"method": "r²SCAN", "program": "dft", "energy_above_hull_meV_per_atom": 0, "magnetic_order": "ferromagnetic"}, "notes_on_the_results": {"notes": ["Those differ slightly, which adds to the error of any difference between the runs, and can by itself fail a check.", "Another cut of this face gives 1.54 J/m², as the mean of its two sides."]}, "run_times": {"this_property": ["The learned potential PET-OMat, first guess at the structure, which DFT may not use (5 atoms): 11 s on 4 vCPUs (AMD EPYC).", "The learned potential PET-OMat, screening and relaxations of candidate slabs, 3 runs (at most 96 atoms): from 27 s (1 face) to 1.9 min (12 faces) on 16 vCPUs (AMD EPYC), summing to 3.1 min.", "r²SCAN relaxation in a fixed cell, 4 runs (spin-polarised, cell with vacuum): from 27 s (15 atoms, 81 k-points, 4 steps) to 3.6 min (30 atoms, 35 k-points, 7 steps) on 16 vCPUs (AMD EPYC), summing to 6.1 min.", "r²SCAN single point, 7 runs (spin-polarised): from 24 s (5 atoms, 2,873 k-points) to 2.2 min (30 atoms, 70 k-points, cell with vacuum) on 16 vCPUs, summing to 6.7 min.", "r²SCAN single point, 2 runs (5 atoms, 2,366 k-points, spin-polarised): 61 to 83 s each on 4 vCPUs (AMD EPYC).", "r²SCAN relaxation in a fixed cell (30 atoms, 49 k-points, spin-polarised, cell with vacuum, 4 steps): 8.8 min on 16 vCPUs (AMD EPYC).", "r²SCAN single point (30 atoms, 100 k-points, spin-polarised, cell with vacuum): 10 min on 16 vCPUs (AMD EPYC).", "Together these used 9.5 vCPU-hours.", "These runs were for 5 cuts of its faces together."]}}